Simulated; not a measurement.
{"formula": "Sc3Ni8Ga4", "space_group": "Fm-3m", "property": "plasma frequency and Fermi velocity", "method": {"name": "r²SCAN", "program": "The DFT code and BoltzTraP2 26.3.1", "known_error": "In our tests on 28 metals, its plasma frequencies missed the measured ones by 13% in the median and were mostly too high, most of all in the magnets Fe and FeSn, at 1.7 and 2.6 times the measured."}, "notes": ["BoltzTraP2 interpolated the bands from 2456 irreducible k-points. The sums over the Fermi surface are at 300 K, without spin–orbit coupling. The plasma frequency is Drude's, unscreened. All electrons are taken to have one mean free path λ, which isn't calculated. Correlations that make electrons heavier are left out."], "values": {"plasma_frequency_eV": 3.17, "rms_fermi_velocity_1e5_m_per_s": 2.68, "resistivity_times_mean_free_path_1e-16_ohm_m2": 14.5}, "structure": {"cell": {"a": 11.706}, "sites": [["Sc", "24e", 0.229, 0, 0], ["Ni", "32f", 0.1718, 0.1718, 0.1718], ["Ni", "32f", 0.3776, 0.3776, 0.3776], ["Ga", "4a", 0, 0, 0], ["Ga", "4b", 0.5, 0.5, 0.5], ["Ga", "24d", 0, 0.25, 0.25]], "relaxed_in": "r²SCAN", "starting_structure": "a calculated one from the Alexandria database"}, "ground_state": {"method": "r²SCAN", "program": "dft", "energy_above_hull_meV_per_atom": 19, "magnetic_order": "none"}, "notes_on_the_results": {"notes": ["On their own k-mesh, these sums have 0.72 states per eV and atom at the Fermi level."]}, "run_times": {"this_property": ["r²SCAN single point with band energies, 19 runs (30 atoms, 5×5×5 k-mesh): from 11 s (bands at 16 k-points) to 4.0 min (bands at 409 k-points) on 16 vCPUs (Intel Xeon), summing to 36 min.", "BoltzTraP2, band interpolation and Boltzmann transport, 7 runs (30 atoms, 12 bands): from 3 s (16 irreducible k-points) to 93 s (2,456 irreducible k-points) on 4 vCPUs (AMD EPYC), summing to 2.2 min.", "Together these used 9.9 vCPU-hours."]}}